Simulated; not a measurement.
{"formula": "CsNaHfS3", "space_group": "Cmcm", "property": "refractive index and optical absorption", "method": {"name": "r²SCAN+rVV10 by independent particles, moved to HSE06's gap, without excitons, local fields, phonons or spin–orbit coupling", "program": "dft", "known_error": "In our tests on 54 crystals with direct gaps over 1.2 eV, it missed the refractive index measured below the gap by 3% on average, while Abbe numbers were about a quarter too high, and absorption near the edge was often only half the measured."}, "notes": ["The onsets share the error of HSE06's gap. In our tests on 150 semiconductors to which it gave 1 to 4 eV, HSE06 missed the measured gap by 0.3 eV on average, and was up to about 1 eV too narrow in ionic ones.", "Coordinates of k are in the reciprocal axes of the conventional cell.", "The remaining notes are on the crystal's structure and ground state.", "The gap in r²SCAN+rVV10 is typically 20 to 30% too narrow, by our tests."], "structure": {"cell": {"a": 7.272, "b": 13.279, "c": 6.972}, "sites": [["Cs", "4c", 0, 0.2364, 0.25], ["Na", "4c", 0, 0.9291, 0.25], ["Hf", "4c", 0, 0.552, 0.25], ["S", "4c", 0, 0.7265, 0.25], ["S", "8e", 0.2689, 0, 0]], "relaxed_in": "r²SCAN+rVV10", "starting_structure": "a calculated one, made by putting other elements into a structure from the Materials Project or the Crystallography Open Database and relaxing it with the learned potential PET-OMat"}, "values": {"refractive_index_at_long_wavelengths": 2.11, "electronic_permittivity": 4.44, "refractive_index_at_589_nm": 2.21, "refractive_index_at_589_nm_by_polarisation": {"along a": 2.15, "along b": 2.17, "along c": 2.32}, "birefringence_at_long_wavelengths": 0.117, "birefringence_at_589_nm": 0.165, "abbe_number": 13, "onset_of_direct_absorption_at_1_per_μm_eV": 3.28, "onset_above_band_gap_eV": 0.35, "onset_of_direct_absorption_at_10_per_μm_eV": 3.39, "direct_absorption_at_589_nm_per_μm": 0, "efficiency_of_an_ideal_solar_cell_0.5_μm_thick_by_direct_absorption_percent": 2.8}, "ground_state": {"method": "r²SCAN+rVV10", "program": "dft", "energy_above_hull_meV_per_atom": 40, "magnetic_order": "none"}, "notes_on_the_results": {"notes": ["Every transition is moved up by 0.60 eV, which makes the least direct gap 2.98 eV, as in HSE06. The band gap in HSE06 is 2.93 eV, and without phonons nothing is absorbed between the two.", "The transition across r²SCAN+rVV10's least direct gap, at the zone-boundary point k = (0, 1, 0), is weak: its Kane energy 2|p|²/m is 0.06 eV, as a mean over polarisations (0.00 along a, 0.00 along b and 0.18 along c). The first transition at that point whose mean Kane energy is 1 eV or more lies 0.39 eV higher.", "Direct absorption that is under 1 per μm, but can still matter in a thick piece, begins at the least direct gap of 2.98 eV.", "Some polarisation reaches 1 per μm at 3.11 eV, and at 4.46 eV all of them do, a spread of 1.36 eV. By axis, it is first reached at 3.26 eV along a, 4.46 eV along b and 3.11 eV along c. In between, the strongest absorption falls back to 1.4 per μm, at 3.26 eV.", "Up to 10 eV, the mean ε₂, smoothed by 0.1 eV, has peaks of 2.5 at 3.6 eV, 6.4 at 5.0 eV and 5.3 at 7.3 eV.", "Sunlight (AM1.5G) offers 2.3 mA/cm² above the band gap of 2.93 eV, of which a film 500 nm thick on a mirror, with no reflection at its front, absorbs 1.2. With only the radiative loss of a perfect absorber with that gap, a film's efficiency would be 2.8%."]}, "run_times": {"this_property": ["HSE06 single point with band energies (12 atoms, 36 k-points, bands at 5 k-points): 11 s on 16 vCPUs (AMD EPYC).", "r²SCAN+rVV10 single point with independent-particle optics (12 atoms, 72 k-points, 36-point k-mesh for the optics, 133 bands, k·p interpolation between the k-points): 39 s on 4 vCPUs (AMD EPYC).", "r²SCAN+rVV10 single point with independent-particle optics (12 atoms, 72 k-points, 1 k-point for the optics, 33 empty bands): 26 s on 4 vCPUs (AMD EPYC).", "Together these used 7.3 vCPU-minutes."]}}